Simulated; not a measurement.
{"formula": "ZnRh2Se4", "space_group": "Fd-3m", "property": "lattice thermal conductivity", "of": {"temperature_K": 300}, "method": {"name": "the phonons' Boltzmann equation with three-phonon, four-phonon and isotope scattering, and wave-like tunnelling between branches, on forces from r²SCAN", "program": "The DFT code, phono3py 4.13 and FourPhonon 1.3, with our own scripts for the force constants", "known_error": "In our test of r²SCAN near 300 K on 44 crystals that are bonded in three dimensions, it lay typically 13% above single crystals' measured values and 50% above polycrystals', and one in ten was off by a factor of 2."}, "notes": ["The conductivity is a mean over directions, for the perfect lattice as it is at 0 K, whether or not that survives to this temperature.", "The force constants were fitted to the forces in 44 randomly displaced supercells, with Born charges found by perturbation theory with r²SCAN.", "The strongest bonds set the cubic forces' share, which says little of a loosely held atom.", "The carriers' medians are weighted by the heat that each mode carries, and that of the free path needn't be the product of the other two. These medians follow whichever modes still carry the heat, so more scattering can raise them.", "Branches are counted from the lowest at each wavevector.", "The phonons' mesh has 729 wavevectors, and a listed mode's share of the heat is that of all its equivalent wavevectors together. The modes nearest Γ also stand for the longer waves that the mesh misses, so their shares, and those of the lowest frequencies, depend on the mesh.", "Tunnelling between branches is in the conductivity, and is left out of the shares of the heat and of the medians.", "The crystal is taken as perfectly ordered, and any mixing of its elements on one kind of site, as in a solid solution, would usually lower the conductivity, and greatly if their masses differ widely.", "Wavevectors q are in the reciprocal axes of the conventional cell."], "values": {"conductivity_W_per_m_K": 14, "isotopically_pure_conductivity_W_per_m_K": 14, "conductivity_in_100_nm_grains_W_per_m_K": 6.1, "frequency_below_which_heat_is_carried_in_100_nm_grains_cm-1": {"50%": 63, "90%": 154}, "percent_of_heat_by_the_lowest_three_branches_in_100_nm_grains": 67, "lattice_thermal_diffusivity_mm2_per_s": 7.4, "isochoric_heat_capacity_MJ_per_m3_K": 1.9, "heat_carriers": {"median_free_path_nm": 130, "median_speed_km_per_s": 2.3, "median_lifetime_ps": 46, "percent_of_heat_capacity_that_carries_half_the_heat": 1.0}, "frequency_below_which_heat_is_carried_cm-1": {"50%": 46, "90%": 119}, "percent_of_heat_by_frequency_cm-1": {"0 to 20": 16, "20 to 40": 27, "40 to 60": 25, "60 to 80": 15, "80 to 100": 5, "100 to 120": 2, "120 to 140": 2, "140 to 160": 4, "over 160": 4}, "percent_of_heat_by_branch": {"1": 31, "2": 33, "3": 20, "4": 2, "5": 2, "6": 1, "7 to 42": 11}, "modes_that_carry_the_most_heat": [{"branch": 3, "at": "q = (1/9, 1/9, 1/9)", "equivalent_wavevectors": 8, "frequency_cm-1": 29, "speed_km_per_s": 4.7, "lifetime_ps": 120, "percent_of_heat": 5.6}, {"branch": 1, "at": "q = (1/9, 1/9, 1/9)", "equivalent_wavevectors": 8, "frequency_cm-1": 14, "speed_km_per_s": 2.3, "lifetime_ps": 450, "percent_of_heat": 5.0}, {"branch": 2, "at": "q = (1/9, 1/9, 1/9)", "equivalent_wavevectors": 8, "frequency_cm-1": 14, "speed_km_per_s": 2.3, "lifetime_ps": 450, "percent_of_heat": 5.0}, {"branch": 2, "at": "q = (1/3, 1/9, 1/9)", "equivalent_wavevectors": 24, "frequency_cm-1": 29, "speed_km_per_s": 2.4, "lifetime_ps": 130, "percent_of_heat": 3.3}, {"branch": 2, "at": "q = (2/9, 0, 0)", "equivalent_wavevectors": 6, "frequency_cm-1": 18, "speed_km_per_s": 2.5, "lifetime_ps": 340, "percent_of_heat": 3.2}, {"branch": 1, "at": "q = (2/9, 0, 0)", "equivalent_wavevectors": 6, "frequency_cm-1": 18, "speed_km_per_s": 2.5, "lifetime_ps": 340, "percent_of_heat": 3.2}, {"branch": 1, "at": "q = (1/3, 1/9, 1/9)", "equivalent_wavevectors": 24, "frequency_cm-1": 29, "speed_km_per_s": 2.5, "lifetime_ps": 110, "percent_of_heat": 3.2}, {"branch": 3, "at": "q = (2/9, 0, 0)", "equivalent_wavevectors": 6, "frequency_cm-1": 32, "speed_km_per_s": 4.4, "lifetime_ps": 96, "percent_of_heat": 2.7}], "heat_capacity_weighted_anharmonic_linewidth_percent_of_frequency": 0.71, "cubic_forces_at_classical_thermal_displacements_percent_of_harmonic": 15, "four_phonon_percent_of_heat_carrying_phonons_scattering": 4, "tunnelling_percent_of_conductivity": 2}, "structure": {"origin_choice": 2, "cell": {"a": 10.454}, "sites": [["Zn", "8a", 0.125, 0.125, 0.125], ["Rh", "16d", 0.5, 0.5, 0.5], ["Se", "32e", 0.2623, 0.2623, 0.2623]], "relaxed_in": "r²SCAN", "starting_structure": "a calculated one, made by putting other elements into a structure from the Materials Project or the Crystallography Open Database and relaxing it with the learned potential PET-OMat"}, "ground_state": {"method": "r²SCAN", "program": "dft", "energy_above_hull_meV_per_atom": 5, "magnetic_order": "none"}, "notes_on_the_results": {"notes": ["The conductivity would be 5% higher without four-phonon scattering, and 1% lower in the relaxation-time approximation.", "Our own correction for the longest sound waves, which phono3py's mesh samples poorly, gives 12% of the conductivity.", "The grains' walls are taken to scatter every phonon. The conductivity in grains includes 0.23 W/(m K) of tunnelling, which was calculated again with the walls' scattering added to the modes' widths.", "By the fitted force constants, the lowest optical mode at Γ is 102 cm⁻¹, with 55% of its kinetic energy on Se and 45% on Rh; and the lowest mode of the waves that double the cell, at L, is 54 cm⁻¹, moving the atoms mostly across the wavevector, with 56% of its kinetic energy on Se and 35% on Rh. A mode can be low because its atoms are heavy, so these shares needn't show which atom is held most loosely.", "A separate calculation of its harmonic spectrum, by frozen waves, found no imaginary mode at its own wavevectors.", "The remaining notes are on the crystal's structure and ground state.", "At its size, the gap in r²SCAN is typically 20 to 40% too narrow, by our tests, and can be under half the real one."]}, "run_times": {"this_property": ["Drawing of randomly displaced supercells: 1 s on 4 vCPUs (Intel Xeon).", "r²SCAN single point, 48 runs: from 10 s (42 atoms, 9 k-points) to 41 s (70 atoms, 12 k-points) on 16 vCPUs, summing to 18 min.", "r²SCAN DFPT permittivity and Born charges with their ground state (14 atoms, 5×5×5 k-mesh, further k-points of its own for the field's response): 24 s on 16 vCPUs (AMD EPYC).", "phono3py and FourPhonon, phonon Boltzmann transport with three-phonon scattering and randomly sampled four-phonon processes, after a fit of force constants to given forces (14 atoms, 729 three-phonon q-points): 96 s on 16 vCPUs (AMD EPYC).", "Together these used 5.4 vCPU-hours."]}}